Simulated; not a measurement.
{"formula": "SrPdAl5", "space_group": "P4/mmm", "property": "optical response and colour of a metal", "method": {"name": "r²SCAN", "program": "dft", "known_error": "In our tests on 21 metals, its reflectance near 633 nm missed the measured one by 4 percentage points in the median, but by 19 to 28 in copper, TiN and AuAl₂, and in an earlier test by 38 in VN."}, "notes": ["The spectrum is that of independent particles, without local fields or spin–orbit coupling. The free electrons' damping isn't calculated, but taken as 0.1 eV. The transitions between bands are smeared by 0.1 eV, and their lifetimes, which would smooth peaks and dips, are left out.", "A reflectance is a flat surface's at normal incidence, and the colour is that of its mirror reflection in daylight. They and ε are means over polarisations. The film is free-standing and has that mean ε, and the sunlight is AM1.5G. The sphere is far smaller than the wavelength, and a value for a range is a mean over photon energy. The dip is the lowest clear local minimum from 390 to 750 nm, and its place is only rough.", "The lowest plasmon is taken as the first energy at which ε₁ rises through zero with an ε₂ under 2, or under 5 if that zero is sharp. The strongest peak of energy loss can lie far higher. Over 8 eV ε₁ often grazes zero, so the plasmon can be many eV wide, and another zero could have counted. Its energy hasn't been tested against measurement."], "values": {"unscreened_plasma_energy_of_free_electrons_eV": 5.09, "least_unscreened_plasma_energy_over_polarisations_eV": 3.7, "polarisation_of_plasmon_and_onset": "across c", "lowest_plasmon_eV": 13.99, "interband_onset_eV": null, "reflectance_percent": {"450 nm": 60, "550 nm": 64, "633 nm": 63, "650 nm": 62}, "permittivity_at_633_nm": {"ε1": -3.7, "ε2": 31}, "dip_in_reflectance": {"wavelength_nm": 720, "reflectance_percent": 58}, "interband_ε2": {"0.5 eV": 27, "0.75 eV": 27, "1 eV": 25, "1.25 eV": 25, "1.5 eV": 31, "2 eV": 29, "3 eV": 15, "5 eV": 5.8}, "plasmonic_quality_−ε1/ε2_at_633_nm": 0.12, "colour_CIELAB": {"L*": 84, "a*": -1, "b*": 3, "C*": 3}, "sunlight_absorbed_by_an_opaque_piece_percent": 38, "daylight_through_a_10_nm_film_percent": 17, "width_of_hyperbolic_range_eV": 0.0, "absorption_of_a_small_sphere_in_water_um2_per_um3": {"400 to 700 nm": 13, "700 to 1350 nm": 4.8}, "mean_interband_ε2_from_800_to_2500_nm": 26}, "structure": {"cell": {"a": 4.401, "c": 7.052}, "sites": [["Sr", "1a", 0, 0, 0], ["Pd", "1b", 0, 0, 0.5], ["Al", "1c", 0.5, 0.5, 0], ["Al", "4i", 0, 0.5, 0.306]], "relaxed_in": "r²SCAN", "starting_structure": "a guess, made by putting other elements into a known structure and scaling its cell"}, "ground_state": {"method": "r²SCAN", "program": "dft", "energy_above_hull_meV_per_atom": 173, "magnetic_order": "none"}, "notes_on_the_results": {"notes": ["The free electrons' plasma energy is 5.09 eV (5.7 across c and 3.7 along c). The plasmon is given for light polarised across c, where the crystal conducts best. That polarisation's ε₁ first rises through zero at 1.57 eV, but with an ε₂ of 23 that is too damped to count as a plasmon. The lowest zero that is sharp, or has little loss, is the plasmon at 13.99 eV.", "Up to 8 eV, the mean ε₂ of the transitions between bands has a local peak of 31 at 1.6 eV. For light polarised across c, the ε₂ of the transitions between bands is already over 1 at 0.3 eV, the lowest energy that is looked at, so no onset is given. A clear window, in which it stays under 1 just above the plasmon, is looked for only where the plasmon lies under 5 eV.", "At 633 nm, by axis, ε is 0.46 + 31i across c and −12 + 31i along c. Depending on the polarisation, it reflects 60% across c and 68% along c, a contrast of 8 points.", "The absorption of a small sphere of it in water has no strong, clear peak between 0.5 and 5 eV, but rises to 92 μm² per μm³ by 5 eV. The sphere's plasmon needs ε₁ near −3.5 and a small ε₂.", "From 0.61 eV to 1.56 eV, ε₁ is negative for one polarisation and positive for another, and that is the widest of several such stretches. But to count as hyperbolic it has to be larger in size than ε₂ in both, and no such range is 0.05 eV wide. Within that stretch it comes nearest at 0.96 eV, where ε is −17 + 28i across c and 16 + 27i along c."]}, "run_times": {"this_property": ["r²SCAN single point with independent-particle optics (7 atoms, 400 k-points, 100-point k-mesh for the optics, 74 bands, k·p interpolation between the k-points): 27 s on 4 vCPUs (AMD EPYC)."]}}